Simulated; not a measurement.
{"material": "amorphous As₃₁Ge₁₂Sb₉Se₄₈", "family": "infrared chalcogenide glasses", "design": {"base": "Se", "second": "As", "second_percent": 31, "third": "Sb", "third_percent": 9, "fourth": "Ge", "fourth_percent": 12}, "nominal_atomic_percent": {"As": 31.0, "Ge": 12.0, "Sb": 9.0, "Se": 48.0}, "method": "One cell of this glass, which learned potentials quenched from the melt and DFT then relaxed. One cell's values scatter about the glass's. The melts were cooled under a load, which was chosen to bring six trial glasses near their measured densities. So fast a quench leaves more disorder than a real glass has, and the composition may really crystallise or unmix. VASP then calculated the cells in r²SCAN+rVV10 at one k-point, without spin. A cell counts as relaxed if no force is over 0.15 eV/Å. A learned potential proposes how the ions follow a strain or a field, and directions in which it slides are pinned. That can leave one cell's modulus a fifth too high. The moduli are Voigt's averages, an upper bound. Neighbours are counted within 0.4 Å of the sum of their covalent radii but not across four-membered rings, and their means are over the atoms. The mean bond length averages each kind of bond's median. The formation energy is from the elements' crystals and molecules, whose runs had their own cutoff and k-meshes, with no correction. The electrons' responses are plain r²SCAN's. The spectrum is of independent electrons on a finer mesh, with the empty bands raised by HSE06's shift. Tauc's line is fitted where α is 100,000 to 400,000 per cm. The index is at 1550 nm, from that spectrum alone. The index leaves out the defects' absorption, below the Tauc gap or under 0.25 eV in r²SCAN. A nearly gapless cell's index can be a fifth from the others'.", "check_against_measurements": {"summary": "Against measurements on chalcogenide films and glasses, this method's mean error, and its root-mean-square error in a change, were: density 3% low and 4% (32 cases, and 1 with no value); Young's modulus 14% low and 20% (32 cases); index 7% high and 11% (18 cases); dielectric constant κ 4% high and 24% (8 cases, and 2 with no value); Tauc gap 22% low and 29% (27 cases). Over amorphous materials of all sorts, they were 1% high and 2% for 50 bond lengths, and 1% high and 13% for 53 coordination numbers. Between like materials the Tauc gap did no better than predicting no change. There were too few cases to judge dielectric constant κ. No formation energy or thermal conductivity was compared.", "properties": {"density": {"bar": "met", "least_change_taken_as_resolved": "10%"}, "Young's modulus": {"bar": "missed, with an error in a change of 20%, against a bar of 13% and 44% for predicting no change", "least_change_taken_as_resolved": "22%"}, "refractive index": {"bar": "missed, with an error in a change of 11%, against a bar of 3.5% and 22% for predicting no change", "least_change_taken_as_resolved": "13%"}, "mean bond length": {"bar": "missed, with an error in a change of 2.7% among films, against a bar of 2% and 22% for predicting no change", "least_change_taken_as_resolved": "4%"}, "mean coordination number": {"bar": "missed, with an error in a change of 13% (15% among films), against a bar of 10% and 69% for predicting no change", "least_change_taken_as_resolved": "17%"}}, "failed": {"Tauc gap, between like materials": "an error in a change of 29%, against a bar of 9% and 24% for predicting no change"}}, "atoms_in_the_cell": {"As": 31, "Ge": 12, "Sb": 9, "Se": 48}, "density_g_per_cm3": 4.537, "youngs_modulus_gpa": 15.712, "mean_coordination": 2.64, "mean_bond_length_angstrom": 2.471, "formation_energy_ev_per_atom": -0.075, "static_dielectric_constant": 13.331, "refractive_index": 2.981, "tauc_gap_ev": 1.309, "bulk_modulus_gpa": 14.333, "shear_modulus_gpa": 5.964, "electronic_dielectric_constant": 8.361, "hse06_gap_between_levels_at_gamma_ev": 1.421, "failures": [], "structure_from_the_learned_potential": {"cubic_cell_side_angstrom": 14.249, "positions_angstrom": {"As": [[14.225, 11.703, 0.588], [4.723, 5.721, 11.165], [10.987, 6.207, 4.466], [1.191, 13.21, 7.823], [4.209, 6.853, 8.188], [13.897, 5.345, 9.91], [0.89, 12.536, 11.548], [10.809, 5.005, 11.004], [6.219, 2.335, 4.421], [13.818, 10.707, 12.572], [1.754, 13.184, 13.827], [10.109, 9.767, 10.946], [5.85, 2.864, 13.373], [5.998, 12.3, 9.721], [10.792, 3.163, 9.407], [12.293, 1.531, 10.54], [10.103, 10.716, 13.206], [11.849, 12.199, 12.376], [8.235, 12.29, 12.672], [11.195, 10.477, 6.508], [10.167, 10.369, 4.172], [3.732, 3.945, 12.597], [8.391, 12.25, 10.215], [7.251, 4.738, 12.75], [2.696, 6.725, 10.164], [6.73, 6.409, 0.208], [12.827, 3.961, 8.17], [12.327, 10.445, 2.781], [9.008, 0.264, 9.414], [5.186, 3.792, 6.152], [5.171, 13.922, 11.409]], "Ge": [[6.517, 1.737, 11.297], [12.411, 8.554, 9.179], [4.851, 1.275, 8.397], [9.289, 3.073, 4.273], [4.675, 6.947, 4.931], [6.569, 9.672, 3.509], [13.811, 7.625, 3.367], [2.076, 6.612, 0.433], [1.806, 1.487, 0.711], [4.288, 12.118, 1.976], [13.339, 2.253, 2.997], [10.947, 2.827, 2.441]], "Sb": [[7.162, 9.006, 7.162], [9.774, 4.428, 13.603], [8.898, 12.819, 4.568], [13.411, 3.944, 14.1], [5.171, 7.829, 12.683], [2.33, 13.493, 4.364], [12.129, 0.515, 6.183], [7.997, 8.119, 11.281], [1.287, 10.622, 8.413]], "Se": [[13.965, 1.911, 8.824], [12.192, 8.279, 1.716], [9.423, 12.109, 7.038], [10.091, 1.931, 0.438], [4.442, 0.015, 2.916], [0.156, 0.286, 2.227], [13.021, 10.831, 9.215], [13.317, 5.883, 4.876], [1.799, 7.414, 2.693], [3.027, 7.915, 6.344], [3.669, 4.838, 0.609], [6.81, 6.723, 5.978], [7.409, 4.04, 3.199], [6.243, 13.732, 7.726], [10.115, 4.536, 5.949], [13.834, 12.798, 6.034], [8.177, 1.481, 5.676], [13.766, 9.693, 4.566], [3.791, 11.982, 13.912], [5.321, 8.823, 9.002], [11.322, 13.875, 9.444], [8.739, 8.636, 3.422], [3.903, 4.759, 4.366], [10.81, 5.242, 2.192], [11.795, 8.087, 11.404], [5.998, 10.705, 5.537], [6.528, 11.257, 1.783], [11.21, 13.81, 3.849], [3.214, 12.574, 6.705], [10.543, 8.438, 7.616], [3.395, 0.602, 10.141], [12.47, 13.285, 0.204], [14.14, 7.197, 8.373], [8.806, 7.474, 13.695], [3.517, 2.102, 6.639], [1.878, 4.599, 9.402], [2.958, 8.585, 13.804], [2.54, 11.013, 10.671], [8.866, 1.394, 11.574], [5.01, 8.033, 2.848], [0.215, 6.193, 13.3], [0.512, 3.921, 2.087], [2.593, 11.114, 3.27], [13.711, 2.407, 5.309], [0.502, 2.12, 12.928], [9.014, 5.956, 9.813], [6.21, 3.012, 9.284], [6.653, 10.529, 12.355]]}}, "structure_relaxed_by_dft": {"cubic_cell_side_angstrom": 14.354, "positions_angstrom": {"As": [[0.078, 11.687, 0.768], [4.608, 5.953, 11.313], [11.103, 6.185, 4.392], [1.421, 13.456, 7.731], [4.063, 7.015, 8.372], [13.897, 5.637, 9.836], [0.935, 12.307, 11.822], [10.709, 5.168, 11.051], [6.227, 2.276, 4.502], [14.169, 10.391, 12.976], [1.881, 13.093, 14.062], [10.161, 9.81, 10.946], [5.69, 2.94, 13.477], [6.251, 12.414, 9.978], [10.82, 3.35, 9.398], [12.482, 2.112, 10.725], [10.25, 10.644, 13.257], [12.229, 11.837, 12.442], [8.606, 12.484, 12.753], [11.26, 10.829, 6.375], [10.138, 10.574, 4.131], [3.602, 4.166, 12.759], [8.698, 12.49, 10.289], [7.137, 4.779, 12.758], [2.531, 6.922, 10.355], [6.69, 6.501, 0.118], [12.868, 4.13, 8.123], [12.373, 10.524, 2.794], [9.29, 0.461, 9.645], [5.135, 3.712, 6.22], [5.116, 14.019, 11.516]], "Ge": [[6.255, 1.832, 11.363], [12.569, 8.851, 9.002], [4.792, 1.195, 8.446], [9.365, 3.065, 4.199], [4.632, 6.919, 5.096], [6.718, 9.558, 3.655], [13.897, 7.685, 3.351], [2.067, 6.712, 0.485], [1.852, 1.269, 0.903], [4.619, 11.904, 1.905], [13.313, 2.187, 2.946], [10.964, 2.86, 2.298]], "Sb": [[7.047, 9.11, 7.349], [9.665, 4.467, 13.614], [8.821, 13.109, 4.69], [13.692, 3.752, 14.059], [5.158, 8.059, 12.808], [2.782, 13.535, 4.262], [12.3, 0.364, 6.276], [8.036, 8.196, 11.195], [1.414, 10.874, 8.467]], "Se": [[13.955, 2.051, 8.769], [12.29, 8.362, 1.708], [9.434, 12.362, 7.1], [10.032, 1.945, 0.338], [5.117, 13.907, 3.043], [0.008, 0.17, 2.323], [13.248, 11.107, 9.227], [13.457, 5.805, 4.676], [1.801, 7.492, 2.746], [2.902, 7.876, 6.392], [3.704, 5.002, 0.689], [6.704, 6.754, 6.285], [7.377, 3.966, 3.227], [6.459, 13.973, 7.908], [10.151, 4.572, 5.872], [14.203, 12.968, 5.92], [8.268, 1.505, 5.718], [13.787, 9.723, 4.594], [4.023, 12.03, 13.965], [5.053, 9.114, 9.043], [11.44, 14.308, 10.675], [8.888, 8.56, 3.968], [3.896, 4.72, 4.443], [10.753, 5.278, 2.112], [11.903, 8.142, 11.157], [6.076, 10.798, 5.554], [6.731, 10.756, 1.623], [11.254, 13.842, 3.986], [3.37, 12.546, 6.629], [10.679, 8.789, 7.475], [3.313, 0.343, 10.094], [12.717, 13.224, 0.033], [14.181, 7.378, 8.146], [8.789, 7.486, 13.623], [3.472, 2.013, 6.638], [1.76, 4.749, 9.621], [2.955, 8.716, 13.999], [2.649, 10.985, 10.766], [8.597, 1.615, 11.664], [5.127, 7.931, 3.025], [0.288, 6.133, 13.402], [0.533, 3.761, 2.018], [2.764, 11.136, 3.159], [13.502, 2.458, 5.29], [0.781, 1.874, 13.086], [8.907, 6.102, 9.808], [5.818, 3.123, 9.398], [6.799, 10.937, 12.411]]}}, "run_times": ["melt and quench on a learned NEP in LAMMPS, and an anneal on PET-MAD-S 1.6, 6 runs (100 atoms): 1,123 to 1,173 s each on 4 vCPUs (AMD EPYC).", "r²SCAN+rVV10 relaxation in VASP, 6 runs (100 atoms): 500 to 1,314 s each on 16 vCPUs (AMD EPYC, Intel Xeon).", "r²SCAN response to a field in VASP, 4 runs (100 atoms): 933 to 2,833 s each on 16 vCPUs (AMD EPYC, Intel Xeon).", "r²SCAN+rVV10 force constants in VASP, 4 runs (100 atoms): 426 to 806 s each on 16 vCPUs (AMD EPYC).", "r²SCAN+rVV10 elastic constants in VASP, 6 runs (100 atoms): 738 to 1,277 s each on 16 vCPUs (AMD EPYC, Intel Xeon).", "HSE06 levels in VASP, 4 runs (100 atoms): 172 to 242 s each on 16 vCPUs (AMD EPYC, Intel Xeon).", "r²SCAN optical spectrum in VASP, 4 runs (100 atoms): 324 to 940 s each on 16 vCPUs (AMD EPYC, Intel Xeon)."]}